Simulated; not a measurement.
{"formula": "LaCu2Sn2", "space_group": "P4/nmm", "property": "phonon-limited electrical resistivity", "method": {"name": "An attempt at harmonic phonons and their coupling to the electrons by linear response in PBEsol, with spin–orbit coupling", "program": "dft", "known_error": "In our tests on 16 heavy metals it gave 0.6 to 1.3 times the measured resistivities, and typically 0.85 times."}, "notes": ["The second relaxation has no spin–orbit coupling.", "It's in PBEsol since we don't run r²SCAN's linear response with spin–orbit coupling."], "caution": "The crystal's structure or ground state is in some doubt; see the notes after the results.", "values": {"resistivity_300K_microohm_cm": null}, "structure": {"origin_choice": 2, "cell": {"a": 4.501, "c": 10.596}, "sites": [["La", "2c", 0.25, 0.25, 0.2387], ["Cu", "2a", 0.75, 0.25, 0], ["Cu", "2c", 0.25, 0.25, 0.6339], ["Sn", "2b", 0.75, 0.25, 0.5], ["Sn", "2c", 0.25, 0.25, 0.8748]], "relaxed_in": "r²SCAN", "starting_structure": "a measured one from the Crystallography Open Database"}, "ground_state": {"method": "r²SCAN", "program": "dft", "energy_above_hull_meV_per_atom": 0, "magnetic_order": "none"}, "notes_on_the_results": {"notes": ["No value is given. In PBEsol it has an imaginary harmonic phonon, of 2.2i meV at Γ. The crystal may distort, or be held by its atoms' own motion, or the functional may be wrong. A mode this small can also come from too few k-points. Over the two modes of that frequency, Cu has 57% of the atoms' mean square displacement and Sn 38%. That displacement is 100% in the plane of a and b. Of the mean square motion between Cu and its nearest neighbours (Sn), 1% is along the bonds and the rest across them. The interpolated phonons have a larger imaginary one, of 3.1i meV, which may be a real instability or the interpolation's fault. For the linear response, the crystal was first relaxed again in PBEsol, where its volume is 2.9% smaller.", "The remaining notes are on the crystal's structure and ground state.", "Learned potentials relaxed some other structures of this formula and put them higher, and DFT didn't calculate them, so one may still be lower."]}, "run_times": {"this_property": ["PBEsol single point, 2 runs (10 atoms): 7 s (75 k-points) and 16 s (432 k-points) on 4 vCPUs (AMD EPYC).", "PBEsol relaxation (10 atoms, 192 k-points, 5 steps): 17 s on 4 vCPUs (AMD EPYC).", "PBEsol+SOC DFPT electron–phonon coupling with its ground state, Boltzmann resistivity and Eliashberg equations, completed despite an imaginary phonon (10 atoms, 216 k-points, 8-point q-mesh, 4,096-point fine k- and q-mesh): 75 min on 60 vCPUs (AMD EPYC).", "Together these used 75 vCPU-hours."]}}